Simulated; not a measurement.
{"material": "amorphous SiO₂/largely crystalline HfO₂ with an oxide layer of 50% Li and 50% Sn, at 3.6×10¹⁴ cations/cm²", "family": "thinner and thicker dipole layers between amorphous silica and largely crystalline hafnia", "design": {"dopant": "Sn", "codopant": "Li", "share": 50, "cations": 4}, "added_cations_1e14_per_cm2": {"Li": 1.81, "Sn": 1.81}, "method": "Learned potentials made this structure. NEP89 quenched the two films, and PET-MAD relaxed them, and then, with every mass set to 25 u, melted the middle of the stack at 5000 K, held it at 3200 K for 4.5 ps, cooled it to 1400 K in 9 ps and then to 100 K, and relaxed it. r²SCAN at 500 eV (PAW, Γ point, dipole correction) then relaxed it for up to 12 steps, towards 0.12 eV/Å. Atoms tagged 0 stayed where the potentials put them, and those tagged 2 moved as one body. The undoped stacks' and crystalline oxides' values were calculated beforehand in the DFT code, with the same PAW files. A threshold shift is the vacuum step of a blank, which is the same stack with a layer of HfO₂, less this stack's. The blank's layer has as many cations as this one. What HSE06 adds to the blank is taken from a blank with eight. No cell was tested for whether bonds still join the silica to the hafnia.", "check_against_measurements": "At this dose the method failed its check. With La, Al and Y, mean shifts from the blank were 0.165 V off, where predicting no shift gives 0.166, though the three came out in the measured order. From the stack with no layer, which wasn't the check's zero, they were 0.05 V off. The measured values were interpolated or scaled from other doses, and the other elements and quantities are unchecked at this one. No measured shift was compared for Li. No measured shift was compared for Sn.", "limits": "There is no silicon channel, gate metal or fixed charge, and the layer was put at the interface by hand. The potentials have no explicit long-range electrostatics. PET-MAD's energies favour large dipoles more than r²SCAN's do, so it probably exaggerates differences between layers. The slab's free faces can set its gap. The melt's height is fixed by an assumed volume for each oxide, which the added thickness mostly repeats.", "note": "This is one small glass. Its step scatters from glass to glass by 0.6 to 1.2 V, depending on the layer, so only the mean of many is a prediction. A state's shares are as the DFT code divides it among the atoms, and another division would give other shares.", "zero_of_the_shifts": "The blank only adds HfO₂ to HfO₂, which should shift nothing, yet its vacuum step lies 0.21 ± 0.05 V from that of the stack with no layer, for an unknown cause. So the zero of these shifts is unsure by about that much, and those from the blank were mostly more negative than the measured ones.", "threshold_shift_of_all_cells_V": {"mean": -0.306, "standard_error": 0.077, "cells": 124, "mean_from_the_stack_with_no_layer": -0.094}, "r2SCAN": {"vacuum_step_hafnia_less_silica_eV": -2.4, "slab_gap_eV": 2.616, "highest_filled_state_shares": {"O": 0.94, "Si": 0.03, "Hf": 0.01, "Li": 0.02, "Sn": 0.0}, "lowest_empty_state_shares": {"O": 0.53, "Si": 0.02, "Hf": 0.12, "Li": 0.0, "Sn": 0.33}, "threshold_shift_V": 1.087, "largest_force_left_eV_per_angstrom": 0.112, "dopants": {"Li": {"effective_coordination_number": 2.77, "oxygen_bond_angstrom": 1.916, "share_of_its_oxygens_on_Si": 1.0, "share_of_its_oxygens_on_Hf": 0.6}, "Sn": {"effective_coordination_number": 4.96, "oxygen_bond_angstrom": 2.011, "share_of_its_oxygens_on_Si": 0.6, "share_of_its_oxygens_on_Hf": 0.4}}, "Si_O_Si_bridges": 38, "oxygens_on_one_Si": 20, "O_O_bonds": 0}, "structure_from_the_learned_potentials": {"cell_angstrom": [10.5, 10.5, 27.0], "elements": "O Si O Si O O O Si Si Si Si O O O O O O O Si O O O O O O O O Si Si O O O Si Si Si Si O O O O O Si O Si Si O O Si O O O Si Si Si O O Si O O O O O O O O O O Si Si O O Si O O O O Hf O Hf O Hf O O O O O O O Hf O O O O Hf O Hf Hf Hf Hf Hf O O O O O O O O Hf Hf O O O O O O O O Hf Hf O O Hf O Hf O O Hf O Hf O Hf O O Hf O Hf O Hf Hf O Hf O O O Li O Sn O O Li O Sn", "tags": "111000110111011110001100110111010010110011110001111000000001000001000001122112111111121221121221221122221211112111222112122222222112112122121122111111111", "positions_angstrom": [[0.174, 5.076, 12.568], [5.086, 2.862, 12.719], [6.138, 2.867, 9.394], [8.991, 2.382, 6.439], [5.299, 9.043, 7.338], [9.316, 6.219, 5.353], [6.073, 2.772, 14.03], [9.381, 1.892, 11.068], [4.609, 7.704, 7.921], [4.706, 7.754, 11.155], [5.831, 4.293, 10.11], [2.425, 1.909, 10.894], [9.418, 9.768, 7.7], [10.421, 2.374, 9.991], [6.986, 5.329, 9.688], [1.886, 9.763, 11.157], [4.376, 4.963, 9.735], [3.86, 3.095, 8.226], [1.38, 1.75, 6.798], [6.755, 5.609, 5.345], [5.883, 0.671, 15.999], [4.494, 7.654, 9.537], [10.026, 8.776, 5.352], [5.055, 3.831, 6.086], [8.946, 3.32, 11.815], [8.053, 1.371, 10.343], [8.08, 2.36, 7.793], [7.026, 6.976, 12.847], [0.336, 9.541, 11.318], [10.368, 8.472, 12.408], [10.437, 7.407, 7.551], [0.049, 2.281, 14.061], [5.292, 5.45, 6.019], [2.692, 6.386, 6.37], [1.522, 2.44, 9.716], [8.342, 5.941, 8.979], [8.247, 5.937, 12.505], [9.442, 5.49, 10.14], [0.071, 2.704, 6.711], [8.96, 0.892, 5.734], [1.836, 4.044, 9.602], [1.8, 2.57, 17.117], [4.603, 9.282, 11.593], [10.208, 0.74, 14.516], [9.948, 10.167, 6.202], [8.339, 5.241, 7.538], [8.464, 3.611, 5.52], [7.227, 1.736, 9.006], [9.967, 0.508, 11.798], [0.935, 10.198, 14.36], [6.222, 7.219, 11.482], [4.161, 2.634, 6.704], [5.199, 0.071, 7.853], [8.218, 5.172, 5.919], [0.951, 0.298, 6.2], [2.693, 2.35, 6.032], [10.4, 7.28, 5.92], [2.547, 5.174, 7.463], [3.906, 0.121, 8.831], [10.27, 8.931, 9.892], [8.208, 7.57, 8.82], [5.4, 6.366, 7.386], [3.919, 6.022, 5.336], [6.625, 0.3, 8.561], [1.715, 1.569, 8.361], [5.782, 3.995, 11.717], [4.995, 1.237, 6.727], [9.597, 8.398, 8.55], [3.162, 4.442, 8.791], [3.12, 7.67, 7.264], [1.366, 6.71, 5.518], [9.273, 4.944, 11.694], [0.151, 7.981, 16.104], [1.888, 9.696, 21.66], [1.889, 6.199, 21.664], [7.468, 4.429, 16.001], [3.935, 4.543, 17.548], [1.886, 2.696, 21.66], [4.059, 5.605, 13.732], [2.99, 2.745, 18.205], [4.275, 0.838, 17.546], [2.83, 6.227, 17.714], [0.341, 2.722, 17.901], [5.396, 6.185, 17.958], [7.309, 8.463, 13.497], [4.293, 4.449, 19.651], [5.492, 8.144, 15.982], [9.543, 4.454, 19.65], [3.039, 7.947, 21.236], [2.646, 8.039, 15.957], [0.144, 9.668, 18.029], [9.546, 7.946, 19.651], [2.094, 5.788, 14.38], [3.035, 0.947, 21.233], [6.814, 0.949, 19.847], [1.413, 6.399, 16.277], [0.453, 9.697, 20.131], [5.704, 6.198, 20.135], [4.111, 8.059, 17.488], [9.216, 7.856, 17.498], [9.54, 0.953, 19.648], [1.568, 4.449, 19.846], [9.579, 9.701, 21.599], [9.577, 2.701, 21.6], [0.106, 6.121, 17.932], [9.581, 6.198, 21.606], [8.104, 9.695, 17.2], [8.071, 6.119, 17.754], [0.812, 4.102, 14.19], [9.147, 4.487, 17.368], [6.818, 4.45, 19.845], [10.4, 0.869, 16.164], [8.22, 2.468, 17.242], [6.076, 6.222, 13.982], [4.289, 0.948, 19.65], [7.14, 6.198, 21.664], [4.33, 9.699, 21.608], [7.989, 7.631, 15.835], [7.093, 9.389, 15.327], [8.285, 0.949, 21.232], [2.963, 9.756, 17.69], [4.33, 6.196, 21.604], [8.289, 7.948, 21.235], [1.573, 7.948, 19.844], [3.036, 4.446, 21.234], [7.137, 2.7, 21.662], [6.82, 7.947, 19.846], [5.7, 2.7, 20.134], [7.139, 9.697, 21.661], [9.189, 0.77, 17.663], [4.652, 5.144, 15.749], [5.701, 9.697, 20.135], [10.239, 4.912, 15.64], [5.374, 9.706, 18.108], [0.45, 2.699, 20.131], [4.806, 1.467, 12.034], [8.287, 4.449, 21.234], [1.564, 0.948, 19.844], [1.409, 9.71, 16.278], [0.452, 6.199, 20.135], [5.374, 2.817, 17.578], [6.51, 6.228, 16.175], [4.295, 7.954, 19.653], [4.327, 2.698, 21.603], [2.07, 3.9, 16.18], [0.946, 7.006, 12.604], [2.409, 1.231, 16.382], [6.582, 2.602, 15.916], [3.784, 6.777, 12.137], [8.659, 0.156, 14.459], [8.849, 9.39, 12.93], [3.748, 3.739, 13.251], [3.586, 0.302, 10.839]]}, "structure_after_r2SCAN": {"cell_angstrom": [10.5, 10.5, 27.0], "elements": "O Si O Si O O O Si Si Si Si O O O O O O O Si O O O O O O O O Si Si O O O Si Si Si Si O O O O O Si O Si Si O O Si O O O Si Si Si O O Si O O O O O O O O O O Si Si O O Si O O O O Hf O Hf O Hf O O O O O O O Hf O O O O Hf O Hf Hf Hf Hf Hf O O O O O O O O Hf Hf O O O O O O O O Hf Hf O O Hf O Hf O O Hf O Hf O Hf O O Hf O Hf O Hf Hf O Hf O O O Li O Sn O O Li O Sn", "tags": "111000110111011110001100110111010010110011110001111000000001000001000001122112111111121221121221221122221211112111222112122222222112112122121122111111111", "positions_angstrom": [[0.465, 5.015, 12.295], [4.951, 2.808, 12.65], [6.169, 2.858, 9.505], [8.991, 2.382, 6.439], [5.299, 9.043, 7.338], [9.316, 6.219, 5.353], [5.934, 2.863, 13.934], [9.438, 1.916, 11.029], [4.609, 7.704, 7.921], [4.958, 7.856, 11.069], [5.817, 4.321, 10.104], [2.349, 1.816, 10.918], [9.418, 9.768, 7.7], [10.432, 2.436, 9.908], [7.017, 5.315, 9.742], [1.997, 9.612, 11.042], [4.396, 5.001, 9.674], [3.86, 3.095, 8.226], [1.38, 1.75, 6.798], [6.755, 5.609, 5.345], [6.336, 0.707, 15.664], [4.552, 7.692, 9.516], [10.026, 8.776, 5.352], [5.055, 3.831, 6.086], [9.021, 3.348, 11.783], [8.105, 1.351, 10.34], [8.08, 2.36, 7.793], [7.35, 7.102, 12.598], [0.433, 9.496, 11.257], [10.403, 8.509, 12.371], [10.437, 7.407, 7.551], [0.496, 2.282, 13.691], [5.292, 5.45, 6.019], [2.692, 6.386, 6.37], [1.522, 2.43, 9.709], [8.342, 5.941, 8.979], [8.565, 6.047, 12.328], [9.532, 5.436, 9.998], [0.071, 2.704, 6.711], [8.96, 0.892, 5.734], [1.892, 4.022, 9.661], [2.296, 2.56, 16.728], [4.764, 9.364, 11.536], [10.622, 0.741, 14.112], [9.948, 10.167, 6.202], [8.339, 5.241, 7.538], [8.464, 3.611, 5.52], [7.248, 1.726, 9.022], [10.118, 0.532, 11.714], [1.365, 10.204, 13.935], [6.518, 7.403, 11.257], [4.161, 2.634, 6.704], [5.199, 0.071, 7.853], [8.218, 5.172, 5.919], [0.951, 0.298, 6.2], [2.693, 2.35, 6.032], [10.4, 7.28, 5.92], [2.547, 5.174, 7.463], [3.906, 0.121, 8.831], [10.298, 8.919, 9.869], [8.208, 7.57, 8.82], [5.4, 6.366, 7.386], [3.919, 6.022, 5.336], [6.625, 0.3, 8.561], [1.715, 1.569, 8.361], [5.558, 4.13, 11.759], [4.995, 1.237, 6.727], [9.597, 8.398, 8.55], [3.162, 4.442, 8.791], [3.12, 7.67, 7.264], [1.366, 6.71, 5.518], [9.492, 4.935, 11.567], [0.618, 7.939, 15.682], [2.369, 9.672, 21.25], [2.37, 6.174, 21.254], [7.944, 4.396, 15.525], [4.375, 4.517, 17.182], [2.367, 2.671, 21.251], [4.49, 5.496, 13.404], [3.464, 2.666, 17.851], [4.708, 0.832, 17.154], [3.306, 6.221, 17.364], [0.826, 2.692, 17.49], [5.879, 6.158, 17.579], [7.573, 8.581, 13.256], [4.774, 4.424, 19.241], [5.943, 8.115, 15.653], [10.023, 4.429, 19.24], [3.519, 7.922, 20.826], [3.111, 8.009, 15.58], [0.634, 9.646, 17.616], [10.027, 7.921, 19.241], [2.516, 5.834, 14.013], [3.516, 0.922, 20.823], [7.294, 0.924, 19.437], [1.892, 6.346, 15.907], [0.933, 9.672, 19.721], [6.184, 6.173, 19.725], [4.546, 8.039, 17.101], [9.7, 7.811, 17.088], [10.02, 0.928, 19.238], [2.049, 4.424, 19.436], [10.06, 9.676, 21.189], [10.058, 2.676, 21.191], [0.578, 6.104, 17.547], [10.062, 6.173, 21.196], [8.572, 9.658, 16.91], [8.568, 6.056, 17.311], [1.446, 4.017, 13.722], [9.67, 4.438, 16.902], [7.298, 4.425, 19.435], [10.888, 0.83, 15.765], [8.698, 2.451, 16.837], [6.429, 6.279, 13.682], [4.77, 0.923, 19.241], [7.621, 6.173, 21.254], [4.811, 9.674, 21.198], [8.438, 7.638, 15.471], [7.482, 9.417, 15.099], [8.765, 0.924, 20.822], [3.414, 9.763, 17.266], [4.811, 6.171, 21.194], [8.77, 7.923, 20.825], [2.054, 7.923, 19.435], [3.516, 4.421, 20.825], [7.617, 2.675, 21.252], [7.301, 7.922, 19.437], [6.18, 2.675, 19.724], [7.62, 9.672, 21.251], [9.672, 0.744, 17.251], [5.095, 5.132, 15.399], [6.182, 9.672, 19.726], [10.808, 4.816, 15.274], [5.829, 9.698, 17.701], [0.931, 2.674, 19.722], [4.827, 1.462, 11.873], [8.768, 4.424, 20.824], [2.045, 0.923, 19.434], [1.866, 9.679, 15.84], [0.933, 6.174, 19.725], [5.865, 2.834, 17.266], [6.978, 6.213, 15.812], [4.776, 7.929, 19.244], [4.807, 2.673, 21.193], [2.612, 3.943, 15.898], [0.987, 7.056, 12.657], [2.893, 1.252, 15.937], [7.012, 2.623, 15.588], [4.134, 6.815, 12.021], [9.025, 0.249, 14.214], [8.92, 9.629, 12.619], [3.545, 3.61, 13.134], [3.59, 0.259, 10.785]]}, "run_times": ["melt and quench of 2 cells with the learned potential PET-MAD, 64 runs (153 atoms): 2,410 to 6,810 s each on 4 vCPUs (AMD EPYC, Intel Xeon).", "r²SCAN relaxation, 128 runs (153 atoms): 100 to 807 s each on 16 vCPUs (AMD EPYC, Intel Xeon).", "HSE06 single point, 4 runs (153 atoms): 536 to 932 s each on 16 vCPUs (AMD EPYC, Intel Xeon)."]}